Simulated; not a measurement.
{"formula": "Sc5Pd4Si6", "space_group": "Immm", "property": "relaxed structure and formation energy", "method": {"name": "r²SCAN", "program": "dft", "known_error": "On alloys and other crystals with few anions or none in our tests, it missed measured formation enthalpies by 0.05 eV per atom and volumes by 1.5% on average."}, "notes": ["A learned potential took the relaxation's first steps, and DFT finished it. No distortion of lower symmetry was looked for, except any that an order of spins or orbitals brings, so the crystal may be unstable against one.", "The hull is built from a list of measured and predicted phases of these elements, in the same method. Most of those were relaxed by a learned potential and then loosely by DFT, which in a few left the potential's cell as it was.", "In our tests the cohesive energies of 22 transition metals missed by 0.4 eV per atom on average, and a compound carries its elements' errors in proportion.", "The states at the Fermi level are averaged over about 0.1 eV.", "A label such as Sc1 counts that element's sites, in the structure's order.", "Our list of phases has no other structure of this formula, so none was compared."], "values": {"formation_energy_eV_per_atom": -0.992, "energy_above_hull_meV_per_atom": 0, "cohesive_energy_eV_per_atom": 5.3, "band_gap_eV": 0.0, "states_at_fermi_level_per_eV_per_atom": 0.3, "unenhanced_sommerfeld_coefficient_mJ_per_K2_per_mol_of_atoms": 0.7, "density_g_per_cm3": 5.46, "volume_Å3_per_atom": 16.6, "magnetic_order": "none", "dimensions_of_bonding": 3, "is_polar": false, "nearest_neighbours_Å": {"Si–Si": 2.34, "Pd–Si": 2.43, "Sc–Si": 2.71}, "neighbours": {"Sc1": "8 Si at 3.02 Å, 4 Pd at 3.37 Å and 6 Sc (2 at 3.60 and 4 at 3.69 Å)", "Sc2": "6 Si (2 at 2.74 and 4 at 2.82 Å), 4 Pd at 3.04 Å and 5 Sc (1 at 3.25, 2 at 3.42 and 2 at 3.69 Å)", "Sc3": "6 Si (2 at 2.71 and 4 at 2.85 Å), 6 Pd (2 at 2.88 and 4 at 3.07 Å) and 3 Sc (2 at 3.42 and 1 at 3.60 Å)", "Pd": "4 Si (2 at 2.43, 1 at 2.44 and 1 at 2.64 Å), 6 Sc at 2.88 to 3.37 Å and 2 Pd at 2.95 Å [distorted cuboctahedron]", "Si1": "1 Si at 2.34 Å, 2 Pd at 2.44 Å and 6 Sc (2 at 2.71 and 4 at 2.82 Å)", "Si2": "1 Si at 2.35 Å, 3 Pd (2 at 2.43 and 1 at 2.64 Å) and 5 Sc (1 at 2.74, 2 at 2.85 and 2 at 3.02 Å)"}, "lowest_mixture_of_other_formulas": [{"formula": "Sc3Pd4Si4", "space_group": "Immm", "share_of_atoms": 0.44, "formation_energy_eV_per_atom": -0.951, "structure_is_by_analogy": true}, {"formula": "Sc3PdSi3", "space_group": "Pnma", "share_of_atoms": 0.373, "formation_energy_eV_per_atom": -0.949, "structure_is_by_analogy": true}, {"formula": "Sc2Pd2Si3", "space_group": "Cmcm", "share_of_atoms": 0.187, "formation_energy_eV_per_atom": -0.88, "structure_is_from": "Alexandria"}], "energy_above_that_mixture_meV_per_atom": -55}, "measured": ["Measured at 293 K: a = 3.977 Å, b = 9.460 Å and c = 13.159 Å (Schubert et al., Dalton Transactions, 2018; COD 7047198). The relaxed volume is 0.6% larger. In the measured cell, the relaxed fractional coordinates put every atom within 0.01 Å of its measured place.", "Measured: volume 16.50 Å³/atom (293 K, diffraction)."], "structure": {"cell": {"a": 3.983, "b": 9.466, "c": 13.207}, "sites": [["Sc", "2a", 0, 0, 0], ["Sc", "4h", 0, 0.1714, 0.5], ["Sc", "4i", 0, 0, 0.2724], ["Pd", "8l", 0, 0.2674, 0.1687], ["Si", "4j", 0.5, 0, 0.4114], ["Si", "8l", 0, 0.3761, 0.3532]], "relaxed_in": "r²SCAN", "before_relaxation": {"source": "a measured one from the Crystallography Open Database", "space_group": "Immm", "cell": {"a": 3.977, "b": 9.46, "c": 13.159}, "sites": [["Sc", "2a", 0, 0, 0], ["Sc", "4h", 0, 0.1719, 0.5], ["Sc", "4i", 0, 0, 0.2725], ["Pd", "8l", 0, 0.2673, 0.1684], ["Si", "4j", 0.5, 0, 0.4111], ["Si", "8l", 0, 0.3763, 0.3536]]}}, "notes_on_the_results": {"notes": ["The formation energy is relative to hcp Sc (ferromagnetic in r²SCAN, unlike the real metal; the moments lower it by about 40 meV per atom), fcc Pd (ferromagnetic in r²SCAN, unlike the real metal; the moments lower it by about 10 meV per atom) and diamond Si.", "The relaxed crystal is itself among the listed phases, and the Materials Project or the COD lists a sample in its space group.", "No lower state came from starting with parallel or opposed spins."]}, "run_times": {"relaxation_and_ground_state": ["The learned potential PET-MAD, first guess at the structure, which DFT may not use (15 atoms): 19 s on 4 vCPUs (AMD EPYC).", "r²SCAN single point, 4 runs (15 atoms): from 11 s (135 k-points, light settings) to 37 s (40 k-points, spin-polarised) on 4 vCPUs (AMD EPYC), summing to 78 s.", "r²SCAN single point, 9 runs: from 9 s (15 atoms, 432 k-points) to 81 s (30 atoms, 90 k-points, spin-polarised, light settings) on 16 vCPUs (AMD EPYC), summing to 5.2 min.", "r²SCAN relaxation (15 atoms, 160 k-points, 6 steps): 30 s on 16 vCPUs (AMD EPYC).", "r²SCAN single point with band energies (15 atoms, 216 k-points, bands at 166 k-points): 16 s on 16 vCPUs (AMD EPYC).", "Together these used 1.7 vCPU-hours."]}}